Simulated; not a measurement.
{"fragment": "BHOC(CF3)(CHC(CF3)(O))", "formula": "BC5H2O2F6", "face": "Ru(0001)", "about": "Part of a network of reactions for the thermal atomic layer deposition of Ru on itself. The slab was cut from the crystal at rev-vdW-DF2's lattice (a = 2.711, c = 4.276 Å), and is 6.4 Å thick, with its lowest 50% of atoms held. In rev-vdW-DF2's tests of this slab with Cl, CO and an adatom, a finer k-mesh than the energies' moved an energy of adsorption by up to 0.01 eV (0.5%), a wider cell (where the site was the same) by 0.01 eV (0.6%), and more held layers by 0.07 eV (3.3%), where the percentages are of those energies' mean size.", "method": "Plane-wave PAW DFT. rev-vdW-DF2 made the structures and vibrations, from starts that learned potentials proposed, and r²SCAN+rVV10, optB88-vdW and RPBE are single points on those structures. optB88-vdW is close kin to rev-vdW-DF2, so their agreement shows little, and RPBE has no dispersion, so it binds large fragments too weakly. A star marks what is adsorbed. Each fragment is alone in its cell on a clean face, where a film that grows is crowded and rough. Energies are electronic, with no zero-point energy unless they say so. The slab is Ru100, with its lowest 50 atoms held, in a cell of 1.59 nm² by 25 Å, with a dipole correction. Its k-mesh is 2×2 shifted for structures and 3×3 shifted for energies, which are extrapolated from a Gaussian smearing of 0.2 eV. Each energy had a search for lower electronic states. rev-vdW-DF2's also tested for a magnet, and the other methods have spin only where it found one. Free molecules and solids were relaxed in rev-vdW-DF2 too, in cells and meshes of their own, and each method has one cutoff for them and the slab. Atoms count as bonded within 1.22 times the sum of their covalent radii plus 0.1 Å, and hollows of different stacking aren't told apart. Wavenumbers are with the slab held still, so by the reduced mass the stretch of a bond to one of its atoms is too low, by up to about half where that atom is much the lighter.", "search": "The learned potential PET-MAD relaxed 112 starts, which were made by docking it at random sites. It then tried 96 changes to the lowest. Another learned potential relaxed 144 more starts. DFT relaxed 4 of the proposed structures.", "known_errors": ["Against 9 binding energies of H, O and small molecules on Ru, Rh and Ir, derived from measurements, the mean absolute error was 0.33 eV (29% of the mean size) in rev-vdW-DF2, 0.49 (43%) in r²SCAN+rVV10, 0.33 (29%) in optB88-vdW and 0.29 (25%) in RPBE. In rev-vdW-DF2, all of them were too strong. RPBE's error is mostly that of NH₃ and two alkanes, which it binds too weakly or not at all. In rev-vdW-DF2, 7 differences between them of over 0.2 eV (0.61 on average) were 25% off, and 100% had the right sign. So rev-vdW-DF2 missed our pass mark (0.2 eV and 25%, with differences under 50% off and 85% right in sign). Trends between faces are barely tested. No measured case had a halogen, a precursor or a large ligand, or was on Mo or a compound.", "A random 75 early fragments were searched again, about three times as hard and from another seed. In rev-vdW-DF2 that found a state over 0.1 eV lower (3% of a mean formation energy) in 6 of them, by at most 0.8 eV. The larger ones among them had had about 50 to 65 starts on PET-MAD, where later ones have 112."], "first_starts_that_became_something_else_on_PET-MAD": {"cyclo[BHC(CF3)(CHC(CF3)(O))O]*": 11, "BOC(CF3)(CHC(CF3)(O))* + H*": 11, "cyclo[BHOC(CF3)CHC(CF3)O]*": 5, "cyclo[BHC(CF3)(O)CHC(CF)O]* + 2 F*": 1, "others": 5}, "formation_energy_eV": {"reaction": "BH3(g) + 2 H2O(g) + 5 CH4(g) + 6 HF(g) → BHOC(CF3)(CHC(CF3)(O))* + 15.5 H2(g)", "rev-vdW-DF2": 5.34, "r²SCAN+rVV10": 5.53, "optB88-vdW": 5.25, "RPBE": 9.39, "range": "4.14 eV, 65% of their mean size (0.28 eV without RPBE)", "signs": "agree"}, "in_rev-vdW-DF2": {"bonded": "B to 3 Ru; H to 1 Ru; C to 1 Ru (×3); O to 2 Ru", "bonds_to_the_slab_Å": {"B1–Ru(s)": [2.16, 2.18, 2.18], "H2–Ru(s)": [1.78], "C4–Ru(s)": [2.18], "C5–Ru(s)": [2.38], "C7–Ru(s)": [2.13], "O8–Ru(s)": [2.18, 2.21]}, "own_bonds_Å": {"B1–H2": 1.37, "B1–O3": 1.39, "O3–C4": 1.43, "C4–C5": 1.45, "C5–C7": 1.46, "C7–O8": 1.39, "C7–C9": 1.52, "C9–F10": 1.37, "C9–F11": 1.35, "C9–F12": 1.35, "C4–C13": 1.53, "C13–F14": 1.36, "C13–F15": 1.36, "C13–F16": 1.35}, "bader_charge_e": -1.06, "bader_charges_e": {"B1": 1.04, "O3": -1.25, "C4": 0.37, "C5": -0.11, "C7": 0.43, "O8": -0.96, "C9": 1.72, "F10": -0.64, "F11": -0.64, "F12": -0.61, "C13": 1.74, "F14": -0.64, "F15": -0.64, "F16": -0.61}, "work_function_eV": {"clean": 5.29, "with_it": 5.5}, "d_band_centre_of_the_bonded_atoms_when_clean_eV": -1.46, "largest_move_of_a_slab_atom_Å": 0.17, "wavenumbers_cm-1": "44 56 58 64 72 83 116 157 194 205 227 247 290 316 334 355 380 387 410 454 469 481 505 514 544 557 603 644 679 729 736 760 872 926 969 1040 1058 1079 1087 1115 1143 1166 1209 1213 1272 1377 1654 3067", "poses_and_their_eV_above_it_on_the_structures_mesh": [["B to 3 Ru; H to 1 Ru; C to 1 Ru (×3); O to 2 Ru", 0.0], ["B to 3 Ru; H to 1 Ru; O to 1 Ru; C to 1 Ru (×3); O to 2 Ru", 0.11], ["B to 3 Ru; H to 1 Ru; O to 1 Ru (×2); C to 1 Ru (×3)", 0.21]], "structure_Å": "B1 0.00 0.00 1.45; H2 -0.04 1.31 1.84; O3 0.07 -0.89 2.51; C4 -0.01 -2.29 2.23; C5 -1.31 -2.94 2.15; H6 -1.34 -3.95 2.58; C7 -2.62 -2.32 2.01; O8 -2.71 -0.95 1.77; C9 -3.65 -2.78 3.03; F10 -4.93 -2.47 2.67; F11 -3.61 -4.12 3.22; F12 -3.45 -2.19 4.23; C13 0.99 -2.97 3.16; F14 2.27 -2.60 2.89; F15 0.93 -4.32 3.08; F16 0.75 -2.64 4.45; Ru(s) -1.48 -0.66 -0.01; Ru(s) 1.47 -0.70 0.00; Ru(s) 0.01 1.68 0.10; Ru(s) 0.01 -2.97 0.16; Ru(s) -2.72 -3.03 0.00; Ru(s) -4.04 -0.64 0.03"}, "doubts": ["Some of these results are doubtful; see the notes after them."], "notes_on_the_results": {"doubts": ["In DFT 1 of its 4 starts didn't stay whole, and the lowest of those became cyclo[BHC(CF3)(CHC(CF3)(O))O]*, so this minimum may be a high and short-lived one, whose energy is no guide to how strongly the face binds it."]}, "run_times": ["a search for a fragment's poses with the learned potential PET-MAD (116 atoms): 1,495 s on 16 vCPUs (Intel Xeon).", "relaxations with a learned potential, and not DFT (116 atoms): 35 s on one shared H100.", "rev-vdW-DF2 relaxation of a slab, 5 runs (100 to 116 atoms): 82 to 709 s each on 16 vCPUs (AMD EPYC, Intel Xeon).", "rev-vdW-DF2 single point on a slab, with a search for lower electronic states, 2 runs (100 atoms): 47 to 779 s each on 16 vCPUs (AMD EPYC).", "r²SCAN+rVV10 single point on a slab, with a search for lower electronic states, 2 runs (100 to 116 atoms): 266 to 586 s each on 16 vCPUs (AMD EPYC, Intel Xeon).", "optB88-vdW single point on a slab, with a search for lower electronic states, 2 runs (100 to 116 atoms): 78 to 320 s each on 16 vCPUs (AMD EPYC, Intel Xeon).", "RPBE single point on a slab, with a search for lower electronic states, 2 runs (100 to 116 atoms): 54 to 91 s each on 16 vCPUs (AMD EPYC).", "a run of the DFT code that needed more memory (116 atoms): 2,219 s on 16 vCPUs (Intel Xeon).", "rev-vdW-DF2 single point on a slab, with a search for lower electronic states (116 atoms): 396 s on 32 vCPUs (AMD EPYC).", "rev-vdW-DF2 force constants of an adsorbate by finite differences in the DFT code, 3 runs (116 atoms): 1,479 to 4,309 s each on 16 vCPUs (AMD EPYC, Intel Xeon)."]}